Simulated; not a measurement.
{"formula": "NaCeSe2", "space_group": "R-3m", "property": "band gap", "method": {"name": "HSE06, without phonons or spin–orbit coupling", "program": "dft", "known_error": "We have no test on such magnets, and in our tests on 44 magnetic insulators of 3d metals HSE06 missed the measured gap by 0.7 eV on average."}, "notes": ["The least direct gap is taken within one spin.", "Coordinates of k are in the reciprocal axes of the conventional cell.", "The remaining notes are on the crystal's structure and ground state.", "r²SCAN leaves the 4f electron of trivalent Ce at the Fermi level, which can make an insulator a metal. A partly filled 4f shell has several states in r²SCAN, and a calculation can end in one that is up to 0.1 eV per atom above the lowest.", "r²SCAN+rVV10 can choose the wrong magnetic order, or give one to a crystal that really has none."], "caution": "The crystal's structure or ground state is in some doubt; see the notes after the results.", "values": {"band_gap_eV": 2.82, "gap_type": "indirect", "valence_top_at": "Γ", "conduction_bottom_at": "zone-boundary point k = (0, 0.5, 1)", "least_direct_gap_eV": 3.01, "least_direct_gap_at": "zone-boundary point k = (0, 0.5, 1)"}, "structure": {"cell": {"a": 4.301, "c": 20.525}, "sites": [["Na", "3a", 0, 0, 0], ["Ce", "3b", 0, 0, 0.5], ["Se", "6c", 0, 0, 0.2467]], "relaxed_in": "r²SCAN+rVV10", "starting_structure": "a calculated one from the Materials Project"}, "ground_state": {"method": "r²SCAN+rVV10", "program": "dft", "energy_above_hull_meV_per_atom": 0, "band_gap_eV": 0.87, "magnetic_order": "ferromagnetic", "kind_of_order_is_decided_in_this_method": false}, "notes_on_the_results": {"notes": ["Both edges belong to the majority spin.", "The remaining notes are on the crystal's structure and ground state.", "The magnetic order is undecided, since the lowest states are too close to rank with confidence.", "The gap depends on the order: in r²SCAN+rVV10 and on the same k-points, another state, with opposed spins and no net moment, has a gap that is 0.09 eV wider."]}, "run_times": {"this_property": ["HSE06 single point with band energies (4 atoms, 64 k-points, bands at 3 k-points, spin-polarised): 50 s on 16 vCPUs (AMD EPYC)."]}}